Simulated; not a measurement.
{"formula": "Y4Au5In", "space_group": "P4/mmm", "property": "Bader charges", "method": {"name": "r²SCAN, with Bader's analysis of the density", "program": "our DFT code", "known_error": "In our tests on over 100 crystals, our DFT code's and VASP's mean charges of an element differed by 0.01 e in the median, and by about 0.3 e at most, in perchlorates, where our DFT code's match a calculation with all the electrons."}, "notes": ["Sites are numbered by element in the order of the structure's list, and are given only where an element's atoms differ by 0.05 e or more.", "A Bader charge is not an oxidation state: in a salt it's usually smaller, and in an alloy it also counts how the atoms share the space.", "Our own script averages the atoms' charges, and gives any maximum of the density on a bond between two like atoms of a non-metal or metalloid to those atoms.", "Electrons between the atoms, as in an electride, count as an atom's unless the density has a maximum there.", "The values leave out spin–orbit coupling."], "structure": {"cell": {"a": 3.589, "c": 17.496}, "sites": [["Y", "2g", 0, 0, 0.1026], ["Y", "2g", 0, 0, 0.3083], ["Au", "1c", 0.5, 0.5, 0], ["Au", "2h", 0.5, 0.5, 0.2039], ["Au", "2h", 0.5, 0.5, 0.4008], ["In", "1b", 0, 0, 0.5]], "relaxed_in": "r²SCAN", "starting_structure": "a calculated one from the Alexandria database"}, "values": {"mean_charges_e": {"Y": 1.76, "Au": -1.49, "In": 0.41}, "charges_of_unlike_sites_e": {"Au1": -1.73, "Au2": -1.67, "Au3": -1.18}, "mean_basin_volumes_Å3": {"Y": 15.3, "Au": 28.7, "In": 20.5}}, "ground_state": {"method": "r²SCAN", "program": "our DFT code", "energy_above_hull_meV_per_atom": 110, "magnetic_order": "none"}, "run_times": {"this_property": ["Our DFT code, r²SCAN single point with Bader charges (10 atoms, 392 k-points): 33 s on 4 vCPUs (Intel Xeon)."]}}